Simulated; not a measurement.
{"formula": "Li3BaFeN3", "space_group": "R-3", "property": "relaxed structure and formation energy", "method": {"name": "r²SCAN", "program": "dft", "known_error": "On compounds other than oxides and halides in our tests, it missed measured formation enthalpies by 0.06 eV per atom and volumes by 1.6% on average. Its competing phases and elements may have used any of our builds. Put on one zero, their energies agreed within 0.13 meV per atom in nine of ten, but about one magnetic run in fifty ended in another state."}, "notes": ["A learned potential took the relaxation's first steps, and DFT finished it. No distortion of lower symmetry was looked for, except any that an order of spins or orbitals brings, so the crystal may be unstable against one.", "The hull is built from a list of measured and predicted phases of these elements, in the same method. Most of those were relaxed by a learned potential and then loosely by DFT, which in a few left the potential's cell as it was.", "In our tests the cohesive energies of 22 transition metals missed by 0.4 eV per atom on average, and a compound carries its elements' errors in proportion.", "Our list of phases has no other structure of this formula, so none was compared.", "Its gap is called direct or indirect in the zone of the magnetic cell, which is twice as large as the crystal's primitive cell and folds its bands.", "r²SCAN can choose the wrong magnetic order, or give one to a crystal that really has none."], "caution": "Some of these results are doubtful; see the notes after them.", "structure": {"cell": {"a": 5.891, "c": 20.662}, "sites": [["Li", "18f", 0.0389, 0.2948, 0.1994], ["Ba", "6c", 0, 0, 0.3436], ["Fe", "6c", 0, 0, 0.0878], ["N", "18f", 0.0057, 0.2933, 0.0962]], "relaxed_in": "r²SCAN", "before_relaxation": {"source": "a calculated one, made by putting other elements into a structure from the Materials Project or the Crystallography Open Database and relaxing it with the learned potential PET-OMat", "space_group": "R-3", "cell": {"a": 5.977, "c": 20.734}, "sites": [["Li", "18f", 0.0358, 0.2919, 0.1998], ["Ba", "6c", 0, 0, 0.347], ["Fe", "6c", 0, 0, 0.0851], ["N", "18f", 0.0056, 0.2922, 0.0963]]}}, "values": {"formation_energy_eV_per_atom": -0.581, "energy_above_hull_meV_per_atom": 17, "cohesive_energy_eV_per_atom": 3.81, "band_gap_eV": 1.18, "gap_is_direct": false, "least_direct_gap_eV": 1.25, "density_g_per_cm3": 4.11, "volume_Å3_per_atom": 12.94, "magnetic_order": "antiferromagnetic", "kind_of_order_is_decided_in_this_method": true, "net_moment_μB_per_formula_unit": 0.0, "dimensions_of_bonding": 3, "is_polar": false, "nearest_neighbours_Å": {"Fe–N": 1.72, "Li–N": 2.04, "Ba–N": 2.73}, "neighbours": {"Li": "4 N at 2.04 to 2.32 Å [LiN₄, with angles of 84 to 125°]", "Ba": "6 N (3 at 2.73 and 3 at 3.06 Å) [BaN₆ octahedron, uneven bonds, angles 74 to 108°]", "Fe": "3 N at 1.72 Å [FeN₃ trigonal plane]", "N": "1 Fe at 1.72 Å, 4 Li at 2.04 to 2.32 Å and 2 Ba at 2.73 and 3.06 Å"}, "shortest_distances_of_other_pairs_Å": {"Li–Li": 2.42, "Li–Fe": 2.5, "Li–Ba": 3.24, "Ba–Ba": 3.43, "Fe–Fe": 3.63, "Ba–Fe": 3.76}, "lowest_mixture_of_other_formulas": [{"formula": "Li3FeN2", "space_group": "Ibam", "share_of_atoms": 0.375, "formation_energy_eV_per_atom": -0.563, "structure_is_from": "the Materials Project"}, {"formula": "Li7FeN4", "space_group": "P4_2/nmc", "share_of_atoms": 0.321, "formation_energy_eV_per_atom": -0.516, "structure_is_by_analogy": true}, {"formula": "Ba3FeN3", "space_group": "P6_3/m", "share_of_atoms": 0.25, "formation_energy_eV_per_atom": -0.741, "structure_is_from": "the Materials Project"}, {"formula": "BaN2", "space_group": "C2/c", "share_of_atoms": 0.054, "formation_energy_eV_per_atom": -0.68, "structure_is_from": "the Materials Project"}], "energy_above_that_mixture_meV_per_atom": 17}, "notes_on_the_results": {"notes": ["Through its 4 N, Li shares edges with 3 Li, 2 Ba and 1 Fe, and corners with 6 Li (Li–N–Li 86 to 129°), 4 Ba and 2 Fe. Through its 6 N, Ba shares edges with 6 Li and 3 Ba, and corners with 12 Li and 6 Fe. Through its 3 N, Fe shares edges with 3 Li, and corners with 6 Li and 6 Ba.", "The formation energy is relative to bcc Li, bcc Ba, ferromagnetic bcc Fe and N₂ molecules.", "Without a U, the gap in r²SCAN of a compound with moments on an open d shell can be several times too narrow."]}, "run_times": {"relaxation_and_ground_state": ["The learned potential PET-OMat, first guess at the structure, which DFT may not use (16 atoms): 8 s on 4 vCPUs (AMD EPYC).", "r²SCAN single point, 6 runs (16 atoms): from 8 s (81 k-points, light settings) to 22 s (81 k-points, spin-polarised, light settings) on 4 vCPUs (Intel Xeon), summing to 92 s.", "r²SCAN single point, 10 runs (spin-polarised): from 7 s (16 atoms, 128 k-points, light settings) to 27 s (32 atoms, 64 k-points, light settings) on 16 vCPUs (Intel Xeon), summing to 2.8 min.", "r²SCAN relaxation (16 atoms, 100 k-points, spin-polarised, 5 steps): 12 s on 16 vCPUs (Intel Xeon).", "r²SCAN single point with band energies, 2 runs (32 atoms, 98 k-points, spin-polarised): 48 s (bands at 35 k-points) and 89 s (bands at 43 k-points) on 16 vCPUs (Intel Xeon).", "Together these used 90 vCPU-minutes."]}}